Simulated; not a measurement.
{"formula": "Ba3GaO5", "space_group": "I4/mcm", "property": "surface energy and work function", "of": {"face": "(1 0 1)", "termination": "half a plane of O, with Ba at 1.08 Å beneath it as cut"}, "method": {"name": "r²SCAN on a slab", "program": "dft", "known_error": "In our r²SCAN tests on four faces of Fe and Ni, work functions were 0.25 to 1.0 eV too low, and Fe's mean surface energy matched measurement; other magnets' are untested."}, "notes": ["The slab was started in the crystal's magnetic order, and no other was tried at the face.", "The surface stress is rough: in our test on one face of a metal, it went from 0.8 to 1.9 N/m with the mesh and the thickness.", "The moments are sizes, for each element's outermost atoms, however deep those lie. Each is within a sphere whose radius is about 0.4 of its atom's shortest bond, so a change in that bond at the face changes the value by that alone.", "The cut leaves half of one plane on each side, and a face that ends in a whole plane can have very different values.", "The cut breaks 23.9 Ba–O (2.61 to 3.03 Å) and 2.0 Ga–O (1.85 Å) bonds per nm², for the two new faces together.", "The slab is bare and stoichiometric. A learned potential (PET-OMat) chose its cut and starting positions, from which r²SCAN relaxed it. A reconstruction may have been missed, and no other thickness was tried.", "The remaining notes are on the crystal's structure and ground state.", "Without a U, r²SCAN can turn an insulating oxide or halide with moments into a metal.", "r²SCAN can give a metal moments that are too large, or that the real one lacks, and can choose the wrong order."], "caution": "Some of these results are doubtful; see the notes after them.", "structure": {"cell": {"a": 7.233, "c": 11.838}, "sites": [["Ba", "4a", 0, 0, 0.25], ["Ba", "8h", 0.1745, 0.6745, 0], ["Ga", "4b", 0, 0.5, 0.25], ["O", "4c", 0, 0, 0], ["O", "16l", 0.1401, 0.6401, 0.3489]], "relaxed_in": "r²SCAN", "starting_structure": "a calculated one from the Alexandria database", "slab": {"atoms": 72, "thickness_A": 12.3, "surface_cell": {"a": 7.23, "b": 13.87, "gamma": 90.0}}}, "values": {"surface_energy_J_per_m2": 0.65, "work_function_eV": null, "tensile_surface_stress_averaged_over_directions_N_per_m": -0.5, "outer_atoms_move_out_from_slab_middle_A": {"O": {"least": -0.64, "greatest": -0.33}}, "moment_within_spheres_of_topmost_atoms_μB": {"O": 0.84}, "their_moment_within_spheres_in_the_crystal_μB": {"O": {"least": 0.11, "greatest": 0.5}}}, "ground_state": {"method": "r²SCAN", "program": "dft", "energy_above_hull_meV_per_atom": 57, "magnetic_order": "ferromagnetic"}, "notes_on_the_results": {"notes": ["The crystal has next to no gap, but the slab has one of 0.25 eV, and its Fermi level is taken at the middle of that. So its levels are unreliable, and aren't given as values.", "Relaxing moves O atoms by up to 1.1 Å, so the values are of a face that has rearranged, and may no longer end as it was cut.", "Another cut of this face gives 0.55 J/m²."]}, "run_times": {"this_property": ["The learned potential PET-OMat, first guess at the structure, which DFT may not use (18 atoms): 8 s on 4 vCPUs (Intel Xeon).", "The learned potential PET-OMat, screening and relaxations of candidate slabs, 3 runs (at most 96 atoms): from 99 s (1 face) to 6.8 min (12 faces) on 16 vCPUs (Intel Xeon), summing to 11 min.", "r²SCAN relaxation in a fixed cell, 4 runs (spin-polarised, cell with vacuum): from 79 s (36 atoms, 25 k-points, 6 steps) to 6.7 min (90 atoms, 12 k-points, 8 steps) on 16 vCPUs (AMD EPYC), summing to 18 min.", "r²SCAN relaxation in a fixed cell (72 atoms, 15 k-points, spin-polarised, cell with vacuum, 16 steps): 22 s on one H100 GPU.", "r²SCAN single point, 9 runs (spin-polarised): from 88 s (36 atoms, 49 k-points, cell with vacuum) to 10 min (72 atoms, 32 k-points, cell with vacuum) on 16 vCPUs (AMD EPYC), summing to 53 min.", "r²SCAN single point with band energies, 2 runs (72 atoms, bands at 17 k-points, spin-polarised, cell with vacuum): 10 min (35 k-points) and 11 min (32 k-points) on 16 vCPUs (AMD EPYC).", "Together these used 27 vCPU-hours and 22 s of an H100.", "These runs were for 5 cuts of its faces together."]}}